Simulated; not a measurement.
{"formula": "Zr8Cu3Ag", "space_group": "P4/mmm", "property": "relaxed structure and formation energy", "method": {"name": "r²SCAN", "program": "dft", "known_error": "On alloys and other crystals with few anions or none in our tests, it missed measured formation enthalpies by 0.05 eV per atom and volumes by 1.5% on average. Its competing phases and elements may have used any of our builds. Put on one zero, their energies agreed within 0.13 meV per atom in nine of ten, but about one magnetic run in fifty ended in another state."}, "notes": ["A learned potential took the relaxation's first steps, and DFT finished it. No distortion of lower symmetry was looked for, except any that an order of spins or orbitals brings, so the crystal may be unstable against one.", "The hull is built from a list of measured and predicted phases of these elements, in the same method. Most of those were relaxed by a learned potential and then loosely by DFT, which in a few left the potential's cell as it was.", "In our tests the cohesive energies of 22 transition metals missed by 0.4 eV per atom on average, and a compound carries its elements' errors in proportion.", "The states at the Fermi level are averaged over about 0.1 eV.", "A label such as Zr1 counts that element's sites, in the structure's order.", "The formation energy is relative to ω-Zr (lower in r²SCAN than its usual form), fcc Cu and fcc Ag.", "Our list of phases has no other structure of this formula, so none was compared."], "structure": {"cell": {"a": 3.226, "c": 22.835}, "sites": [["Zr", "2g", 0, 0, 0.1695], ["Zr", "2g", 0, 0, 0.3193], ["Zr", "2h", 0.5, 0.5, 0.0751], ["Zr", "2h", 0.5, 0.5, 0.413], ["Cu", "1a", 0, 0, 0], ["Cu", "2h", 0.5, 0.5, 0.2448], ["Ag", "1b", 0, 0, 0.5]], "relaxed_in": "r²SCAN", "before_relaxation": {"source": "a guess, made by putting other elements into another crystal's structure, and relaxing or resizing it with learned potentials", "space_group": "P4/mmm", "cell": {"a": 3.263, "c": 22.336}, "sites": [["Zr", "2g", 0, 0, 0.169], ["Zr", "2g", 0, 0, 0.3186], ["Zr", "2h", 0.5, 0.5, 0.0748], ["Zr", "2h", 0.5, 0.5, 0.4129], ["Cu", "1a", 0, 0, 0], ["Cu", "2h", 0.5, 0.5, 0.2439], ["Ag", "1b", 0, 0, 0.5]]}}, "values": {"formation_energy_eV_per_atom": -0.121, "energy_above_hull_meV_per_atom": 0, "cohesive_energy_eV_per_atom": 5.13, "band_gap_eV": 0.0, "states_at_fermi_level_per_eV_per_atom": 0.55, "unenhanced_sommerfeld_coefficient_mJ_per_K2_per_mol_of_atoms": 1.3, "density_g_per_cm3": 7.19, "volume_Å3_per_atom": 19.8, "magnetic_order": "none", "dimensions_of_bonding": 3, "is_polar": false, "nearest_neighbours_Å": {"Zr–Cu": 2.85, "Zr–Ag": 3.02}, "neighbours": {"Zr1, Zr2 and Zr3": "4 Cu at 2.85 to 2.86 Å and 9 Zr at 3.13 to 3.43 Å", "Zr4": "4 Ag at 3.02 Å and 8 Zr (4 at 3.13 and 4 at 3.23 Å) [cuboctahedron]", "Cu1 and Cu2": "8 Zr at 2.85 to 2.86 Å and 4 Cu at 3.23 Å [distorted cuboctahedron]", "Ag": "8 Zr at 3.02 Å and 4 Ag at 3.23 Å [cuboctahedron]"}, "lowest_mixture_of_other_formulas": [{"formula": "Zr2Cu", "space_group": "I4/mmm", "share_of_atoms": 0.667, "formation_energy_eV_per_atom": -0.128, "structure_is_from": "the Materials Project"}, {"formula": "Zr8CuAg3", "space_group": "P4/mmm", "share_of_atoms": 0.333, "formation_energy_eV_per_atom": -0.106, "structure_is_by_analogy": true}], "energy_above_that_mixture_meV_per_atom": 0}, "notes_on_the_results": {"notes": ["The relaxed crystal is itself among the listed phases, one built by analogy with a form of Zr₈Pd₃Ag.", "No lower state came from starting with parallel spins."]}, "run_times": {"relaxation_and_ground_state": ["The learned potential PET-MAD, first guess at the structure, which DFT may not use (12 atoms): 13 s on 4 vCPUs (AMD EPYC).", "r²SCAN single point, 5 runs (12 atoms): from 10 s (128 k-points, light settings) to 25 s (484 k-points) on 4 vCPUs (AMD EPYC), summing to 87 s.", "r²SCAN relaxation (12 atoms, 162 k-points, 6 steps): 12 s on 16 vCPUs (AMD EPYC).", "r²SCAN single point with band energies (12 atoms, 196 k-points, bands at 102 k-points): 13 s on 16 vCPUs (AMD EPYC).", "Together these used 13 vCPU-minutes."]}}